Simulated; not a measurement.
{"formula": "ScPd9Sb2", "space_group": "P4/mmm", "property": "optical response and colour of a metal", "method": {"name": "r²SCAN", "program": "dft", "known_error": "In our tests on 21 metals, its reflectance near 633 nm missed the measured one by 4 percentage points in the median, but by 19 to 28 in copper, TiN and AuAl₂, and in an earlier test by 38 in VN."}, "notes": ["The spectrum is that of independent particles, without local fields or spin–orbit coupling. The free electrons' damping isn't calculated, but taken as 0.1 eV. The transitions between bands are smeared by 0.1 eV, and their lifetimes, which would smooth peaks and dips, are left out.", "A reflectance is a flat surface's at normal incidence, and the colour is that of its mirror reflection in daylight. They and ε are means over polarisations. The film is free-standing and has that mean ε, and the sunlight is AM1.5G. The sphere is far smaller than the wavelength, and a value for a range is a mean over photon energy.", "The lowest plasmon is taken as the first energy at which ε₁ rises through zero with an ε₂ under 2, or under 5 if that zero is sharp."], "values": {"unscreened_plasma_energy_of_free_electrons_eV": 2.85, "least_unscreened_plasma_energy_over_polarisations_eV": 2.01, "polarisation_of_plasmon_and_onset": "across c", "lowest_plasmon_eV": null, "interband_onset_eV": null, "reflectance_percent": {"450 nm": 59, "550 nm": 61, "633 nm": 60, "650 nm": 59}, "permittivity_at_633_nm": {"ε1": 0.21, "ε2": 30}, "interband_ε2": {"0.5 eV": 39, "0.75 eV": 60, "1 eV": 43, "1.25 eV": 36, "1.5 eV": 32, "2 eV": 30, "3 eV": 15, "5 eV": 7.3}, "colour_CIELAB": {"L*": 82, "a*": -1, "b*": 2, "C*": 2}, "sunlight_absorbed_by_an_opaque_piece_percent": 39, "daylight_through_a_10_nm_film_percent": 16, "width_of_hyperbolic_range_eV": 0.0, "absorption_of_a_small_sphere_in_water_um2_per_um3": {"400 to 700 nm": 13, "700 to 1350 nm": 3.9}, "mean_interband_ε2_from_800_to_2500_nm": 43}, "structure": {"cell": {"a": 4.009, "c": 11.972}, "sites": [["Sc", "1a", 0, 0, 0], ["Pd", "1c", 0.5, 0.5, 0], ["Pd", "2e", 0, 0.5, 0.5], ["Pd", "2h", 0.5, 0.5, 0.3354], ["Pd", "4i", 0, 0.5, 0.1652], ["Sb", "2g", 0, 0, 0.3294]], "relaxed_in": "r²SCAN", "starting_structure": "a calculated one from the Alexandria database"}, "ground_state": {"method": "r²SCAN", "program": "dft", "energy_above_hull_meV_per_atom": 30, "magnetic_order": "none"}, "notes_on_the_results": {"notes": ["The free electrons' plasma energy is 2.85 eV (3.2 across c and 2.0 along c). The plasmon is given for light polarised across c, where the crystal conducts best. That polarisation's ε₁ first rises through zero at 0.47 eV, but with an ε₂ of 45 that is too damped to count as a plasmon. That polarisation has no plasmon up to 24 eV.", "Up to 8 eV, the mean ε₂ of the transitions between bands has a local peak of 60 at 0.8 eV. For light polarised across c, the ε₂ of the transitions between bands is already over 1 at 0.3 eV, the lowest energy that is looked at, so no onset is given.", "At 633 nm, by axis, ε is −1.5 + 33i across c and 3.7 + 25i along c. Depending on the polarisation, it reflects 62% across c and 55% along c, a contrast of 8 points by the unrounded values.", "The absorption of a small sphere of it in water has no strong, clear peak between 0.5 and 5 eV, but rises to 67 μm² per μm³ by 5 eV. The sphere's plasmon needs ε₁ near −3.5 and a small ε₂.", "From 1.22 eV to 1.81 eV, ε₁ is negative for one polarisation and positive for another, and that is the widest of several such stretches. But to count as hyperbolic it has to be larger in size than ε₂ in both, and no such range is 0.05 eV wide. Within that stretch it comes nearest at 1.36 eV, where ε is 12 + 28i across c and −8.0 + 40i along c."]}, "run_times": {"this_property": ["r²SCAN single point with independent-particle optics (12 atoms, 324 k-points, 162-point k-mesh for the optics, 212 bands, k·p interpolation between the k-points): 2.4 min on 4 vCPUs (AMD EPYC)."]}}